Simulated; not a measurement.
{"formula": "Na2Sb(SO4)F3", "space_group": "Cmce", "property": "orbital make-up of the electronic states", "method": {"name": "r²SCAN, with Löwdin's projections of the states", "program": "our DFT code", "known_error": "In our tests on 61 crystals, our DFT code and VASP agreed within 0.05 eV on a centre and 1 point on a share nine times in ten, but another choice of orbitals often changes a share by 10 to 60% of itself, and typically moves a centre by 0.1 eV, or by 0.3 for an early metal's d and 0.7 for a metal's p."}, "notes": ["Our DFT code projects the states on free atoms' orbitals, made orthogonal by Löwdin's method, and our own script averages over energy, so counts and shares are approximate.", "A shell's centre is the mean energy of the middle 80% of its filled states, over all its element's atoms, and its marks are the means around their 10% and 90% points. Its count includes its share of the bonds, so a formally empty shell has one too.", "What a shell has below the lowest energy that is counted, as in the 2s bands of N, O and F, is left out, so its count can be short.", "Energies are from the valence-band top, and states are counted down to −12 eV, or −17 for Sb 5s. A shell may have gaps between its marks, so its centre is a mean and needn't be a level. Weight in a distant band can pull a mark far out, and the centre too.", "The shares of the highest filled and the lowest empty state are means over any states that are degenerate with them. Those within 0.3 eV can differ, since a flatter band nearby can outweigh that state.", "The rest of the states lies in shells that aren't named, such as most elements' outer s, or in no orbital, as between the atoms. Most metals' empty p shells aren't projected on, so their neighbours' counts and shares take in part of that weight.", "These states are calculated without spin–orbit coupling, which would split Sb 5p.", "The remaining notes are on the crystal's structure and ground state.", "The gap in r²SCAN is typically 20 to 30% too narrow, by our tests."], "structure": {"cell": {"a": 15.024, "b": 7.131, "c": 11.086}, "sites": [["Na", "8d", 0.1175, 0, 0], ["Na", "8e", 0.25, 0.2194, 0.25], ["Sb", "8f", 0, 0.1102, 0.3358], ["S", "8d", 0.3166, 0, 0], ["O", "16g", 0.1249, 0.165, 0.4764], ["O", "16g", 0.2398, 0.0346, 0.6065], ["F", "8f", 0, 0.1212, 0.8825], ["F", "16g", 0.0925, 0.1904, 0.2192]], "relaxed_in": "r²SCAN", "starting_structure": "a measured one from the Crystallography Open Database"}, "values": {"filled_shells": {"Sb 5s": {"electrons_per_atom": 1.7, "centre_eV": -5.38, "lower_mark_eV": -9.0, "upper_mark_eV": -0.2}, "Sb 5p": {"electrons_per_atom": 1.2, "centre_eV": -3.96, "lower_mark_eV": -6.4, "upper_mark_eV": -0.5}, "S 3p": {"electrons_per_atom": 1.2, "centre_eV": -6.13, "lower_mark_eV": -6.6, "upper_mark_eV": -4.2}, "O 2p": {"electrons_per_atom": 4.9, "centre_eV": -2.86, "lower_mark_eV": -6.7, "upper_mark_eV": -0.5}, "F 2p": {"electrons_per_atom": 5.6, "centre_eV": -3.65, "lower_mark_eV": -5.6, "upper_mark_eV": -2.5}}, "shares_within_0.3_eV_of_the_valence_band_top_percent": {"O 2p": 62, "Sb 5s": 16, "F 2p": 13, "Sb 5p": 8, "the rest": 1}, "shares_within_0.3_eV_of_the_conduction_band_bottom_percent": {"Sb 5p": 69, "F 2p": 11, "O 2p": 4, "S 3p": 1, "Sb 5s": 1, "the rest": 14}, "shares_of_the_highest_filled_state_percent": {"O 2p": 53, "Sb 5s": 20, "F 2p": 16, "Sb 5p": 9, "the rest": 1}, "shares_of_the_lowest_empty_state_percent": {"Sb 5p": 66, "F 2p": 11, "O 2p": 4, "Sb 5s": 1, "S 3p": 1, "the rest": 17}}, "ground_state": {"method": "r²SCAN", "program": "our DFT code", "energy_above_hull_meV_per_atom": 0, "magnetic_order": "none"}, "run_times": {"this_property": ["Our DFT code, r²SCAN single point with density of states (44 atoms, 48 k-points, 405-point k-mesh for the density of states): 90 s on 16 vCPUs (AMD EPYC)."]}}